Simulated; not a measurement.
{"formula": "BaSr2MoN4", "space_group": "Pmn2_1", "property": "band gap", "method": {"name": "HSE06, without phonons or spin–orbit coupling, but for the values that name the coupling", "program": "dft", "known_error": "In our tests on 150 semiconductors to which it gave 1 to 4 eV, HSE06 missed the measured gap by 0.3 eV on average, and was up to about 1 eV too narrow in ionic ones."}, "notes": ["HSE06's band edges were sought on its k-mesh, at points where the ground state's bands lie at or near their edges, and where its own levels pointed to a narrower gap. So a place that symmetry doesn't fix is usually taken from those bands, and is only rough.", "Coordinates of k are in the reciprocal axes of the conventional cell."], "values": {"band_gap_eV": 3.17, "gap_type": "indirect", "valence_top_at": "zone-boundary point k = (0, 0.5, 0)", "conduction_bottom_at": "near k = (0, 0.13, 0)", "least_direct_gap_eV": 3.21, "least_direct_gap_at": "near k = (0, 0.13, 0)", "band_gap_with_spin_orbit_eV": 3.17}, "structure": {"cell": {"a": 8.164, "b": 6.76, "c": 5.87}, "sites": [["Ba", "2a", 0, 0.1466, 0], ["Sr", "4b", 0.2439, 0.3244, 0.4931], ["Mo", "2a", 0, 0.8122, 0.4666], ["N", "2a", 0, 0.0862, 0.5237], ["N", "2a", 0, 0.7944, 0.1519], ["N", "4b", 0.1937, 0.6887, 0.5668]], "relaxed_in": "r²SCAN", "starting_structure": "a calculated one from the Alexandria database"}, "ground_state": {"method": "r²SCAN", "program": "dft", "energy_above_hull_meV_per_atom": 80, "band_gap_eV": 2.53, "magnetic_order": "none"}, "notes_on_the_results": {"notes": ["Spin–orbit coupling doesn't change the gap in r²SCAN on this structure, and so is taken not to change HSE06's."]}, "run_times": {"this_property": ["HSE06 single point with band energies (16 atoms, 36 k-points, bands at 7 k-points): 27 s on 16 vCPUs (AMD EPYC).", "r²SCAN+SOC single point with band energies (16 atoms, 36 k-points, with a search for the band edges over many further k-points): 72 s on 16 vCPUs (AMD EPYC).", "Together these used 26 vCPU-minutes.", "Of these, the runs added for a study of the band edges with spin–orbit coupling (methods run: r²SCAN+SOC) used 19 vCPU-minutes.", "A calculation may also rest on runs that weren't added for it."]}}